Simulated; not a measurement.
{"formula": "GeSiCl", "space_group": "P-3m1", "property": "band gap", "method": {"name": "HSE06, without phonons or spin–orbit coupling, but for the values that name the coupling", "program": "dft", "known_error": "In our tests on 150 semiconductors to which it gave 1 to 4 eV, HSE06 missed the measured gap by 0.3 eV on average, and was up to about 1 eV too narrow in ionic ones."}, "notes": ["In our tests on 16 gaps under 4 eV, HSE06 with the coupling was 0.2 eV narrower than measured on average, and it can be 1 eV narrower in an ionic crystal."], "structure": {"cell": {"a": 3.919, "c": 10.916}, "sites": [["Ge", "2c", 0, 0, 0.1119], ["Si", "2d", "1/3", "2/3", 0.1824], ["Cl", "2d", "1/3", "2/3", 0.3713]], "relaxed_in": "r²SCAN+rVV10", "starting_structure": "a calculated one from the Alexandria database"}, "values": {"band_gap_eV": 1.78, "gap_type": "indirect", "valence_top_at": "A", "conduction_bottom_at": "M", "least_direct_gap_eV": 1.85, "least_direct_gap_at": "A", "band_gap_with_spin_orbit_eV": 1.73}, "ground_state": {"method": "r²SCAN+rVV10", "program": "dft", "energy_above_hull_meV_per_atom": 69, "band_gap_eV": 1.35, "magnetic_order": "none"}, "notes_on_the_results": {"notes": ["The gap with spin–orbit coupling is HSE06's, less the 0.05 eV that the coupling takes from the gap in r²SCAN on this structure."]}, "run_times": {"this_property": ["HSE06 single point with band energies (6 atoms, 144 k-points, bands at 3 k-points): 55 s on 16 vCPUs (Intel Xeon).", "r²SCAN single point, 2 runs (6 atoms): 5 s (72 k-points) and 8 s (400 k-points) on 4 vCPUs (Intel Xeon).", "r²SCAN single point with band energies, 2 runs (6 atoms, 72 k-points): 5 s (bands at 9 k-points) and 10 s (bands at 54 k-points) on 4 vCPUs (Intel Xeon).", "r²SCAN+SOC single point with band energies (6 atoms, 72 k-points, with a search for the band edges over many further k-points): 5 s on 16 vCPUs (Intel Xeon).", "Together these used 18 vCPU-minutes.", "Of these, the runs added for a study of the band edges with spin–orbit coupling (methods run: r²SCAN, r²SCAN+SOC) used 3.2 vCPU-minutes.", "A calculation may also rest on runs that weren't added for it."]}}